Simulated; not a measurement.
{"formula": "CaDyCuTe3", "space_group": "P2_1/m", "property": "band gap", "method": {"name": "HSE06, without phonons or spin–orbit coupling, but for the values that name the coupling", "program": "our DFT code", "known_error": "In our tests on 80 compounds of Cu or Ag, HSE06 missed the measured gap by 0.35 eV on average, and was usually too narrow."}, "notes": ["Real 4f levels can lie within the gap, and absorb light below it.", "Coordinates of k are in the reciprocal axes of the conventional cell.", "The remaining notes are on the crystal's structure and ground state.", "Dy is calculated as trivalent, with its 4f electrons held in the core, so their moment and levels are left out. Its PAW file is pslibrary's, regenerated with an added f projector that was set by agreement with VASP.", "The ground state's values with spin–orbit coupling are our DFT code's without it, plus the changes that VASP finds in r²SCAN, since our DFT code can't add it with our PAW files that hold 4f electrons in the core."], "caution": "The crystal's structure or ground state is in some doubt; see the notes after the results.", "values": {"band_gap_eV": 1.04, "gap_type": "indirect, but nearly direct", "valence_top_at": "Γ", "conduction_bottom_at": "zone-boundary point k = (0, 0, 0.5)", "least_direct_gap_eV": 1.05, "least_direct_gap_at": "Γ", "band_gap_with_spin_orbit_eV": 0.93, "least_direct_gap_with_spin_orbit_eV": 0.95}, "structure": {"cell": {"a": 8.516, "b": 4.216, "c": 9.888, "beta": 102.63}, "sites": [["Ca", "2e", 0.1963, 0.25, 0.2735], ["Dy", "2e", 0.6778, 0.25, 0.1678], ["Cu", "2e", 0.0735, 0.25, 0.5792], ["Te", "2e", 0.0751, 0.25, 0.8495], ["Te", "2e", 0.5837, 0.25, 0.844], ["Te", "2e", 0.756, 0.25, 0.4791]], "relaxed_in": "r²SCAN+rVV10", "starting_structure": "a calculated one from the Alexandria database"}, "ground_state": {"method": "r²SCAN+rVV10", "program": "our DFT code", "energy_above_hull_meV_per_atom": 17, "band_gap_eV": 0.57, "band_gap_with_spin_orbit_eV": 0.46, "magnetic_order_without_4f_moments": "none"}, "notes_on_the_results": {"notes": ["The gap with spin–orbit coupling is HSE06's, less the 0.11 eV that the coupling takes from the gap in VASP's r²SCAN on this structure. That is only an estimate, and may be too wide, since VASP's band edges weren't searched for. The least direct gap with it is estimated in the same way. The coupling can't be added in our DFT code, since our PAW files with 4f electrons in the core are only scalar-relativistic.", "The remaining notes are on the crystal's structure and ground state.", "The ground state's band edges weren't searched for again with spin–orbit coupling, so its gap with that may be too wide."]}, "run_times": {"this_property": ["Our DFT code, HSE06 single point with band energies (12 atoms, 48 k-points, bands at 3 k-points): 4.1 min on 16 vCPUs (Intel Xeon).", "Our DFT code, HSE06 single point (12 atoms, 48 k-points): 1.9 min on 16 vCPUs (AMD EPYC).", "Together these used 97 vCPU-minutes."]}}